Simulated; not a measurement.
{"formula": "LaYZr2", "space_group": "P4mm", "property": "Bader charges", "method": {"name": "r²SCAN, with Bader's analysis of the density", "program": "our DFT code", "known_error": "In our tests on over 100 crystals, our DFT code's and VASP's mean charges of an element differed by 0.01 e in the median, and by about 0.3 e at most, in perchlorates, where our DFT code's match a calculation with all the electrons."}, "notes": ["Sites are numbered by element in the order of the structure's list, and are given only where an element's atoms differ by 0.05 e or more.", "A Bader charge is not an oxidation state: in a salt it's usually smaller, and in an alloy it also counts how the atoms share the space.", "Our own script averages the atoms' charges, and gives any maximum of the density on a bond between two like atoms of a non-metal or metalloid to those atoms.", "Electrons between the atoms, as in an electride, count as an atom's unless the density has a maximum there."], "caution": "The crystal's structure or ground state is in some doubt; see the notes after the results.", "structure": {"cell": {"a": 3.889, "c": 7.787}, "sites": [["La", "1a", 0, 0, 0], ["Y", "1b", 0.5, 0.5, 0.3308], ["Zr", "1a", 0, 0, 0.5746], ["Zr", "1b", 0.5, 0.5, 0.7383]], "relaxed_in": "r²SCAN", "starting_structure": "a calculated one from the Alexandria database"}, "values": {"mean_charges_e": {"La": 0.4, "Y": 0.77, "Zr": -0.59}, "charges_of_unlike_sites_e": {"Zr1": -0.53, "Zr2": -0.64}, "mean_basin_volumes_Å3": {"La": 32.4, "Y": 25.5, "Zr": 30.0}}, "ground_state": {"method": "r²SCAN", "program": "our DFT code", "energy_above_hull_meV_per_atom": 147, "magnetic_order": "antiferromagnetic", "kind_of_order_is_decided_in_this_method": false}, "notes_on_the_results": {"notes": ["The remaining notes are on the crystal's structure and ground state.", "The magnetic order is undecided, since the lowest states are too close to rank with confidence. Only some starts reach its moments, and DFT often gives such a metal moments that the real one lacks, so this one's may not be real."]}, "run_times": {"this_property": ["Our DFT code, r²SCAN single point with Bader charges (8 atoms, 864 k-points, spin-polarised): 2.1 min on 16 vCPUs (AMD EPYC)."]}}